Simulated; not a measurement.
{"material": "amorphous Hf₇₉Zr₂₁ oxynitride with 7% N", "nominal_atomic_percent": {"Hf": 26.94, "N": 4.61, "O": 61.29, "Zr": 7.16}, "how_its_cells_were_made": "The learned potential PET-MAD-S 1.6 cooled 6 melts of about 98 atoms (starting temperature 4200 to 4500 K) at 94 to 280 K/ps, with its pressure corrected to DFT's, to 45% of their starting temperature, and then to 300 K in a few ps. VASP, in r²SCAN+rVV10 without spin, then relaxed each glass's atoms and volume at 0 K. Springs kept the hot anions from pairing. So fast a quench leaves more disorder than a real glass has, and the composition may really crystallise or unmix.", "cell": "Number 3 of 6. One cell's values scatter about the glass's.", "atoms_in_the_cell": {"Hf": 28, "N": 6, "O": 61, "Zr": 7}, "structure": {"method": "A learned potential's quench, last relaxed in r²SCAN+rVV10 by our DFT code.", "cubic_cell_side_angstrom": 10.827, "positions_angstrom": {"Hf": [[7.71, 9.38, 10.52], [9.05, 7.3, 7.23], [5.13, 1.03, 8.82], [1.61, 2.67, 8.9], [1.5, 9.95, 2.14], [4.59, 8.2, 2.89], [4.58, 5.74, 5.19], [1.4, 5.07, 6.53], [9.47, 4.94, 4.2], [5.84, 7.49, 8.44], [3.39, 1.61, 1.12], [1.65, 7.07, 3.88], [9.73, 2.22, 6.06], [9.19, 1.57, 9.44], [2.83, 8.07, 7.08], [7.97, 4.97, 1.04], [6.65, 1.7, 0.68], [4.55, 4.75, 1.97], [9.97, 4.75, 9.22], [7.67, 7.44, 3.69], [4.79, 0.0, 5.54], [10.36, 9.64, 4.74], [6.84, 4.42, 8.54], [3.86, 9.45, 10.36], [1.89, 0.29, 6.94], [1.96, 2.61, 3.99], [4.08, 2.98, 6.59], [9.66, 1.95, 2.55]], "N": [[8.87, 6.24, 2.63], [3.19, 1.5, 8.01], [8.37, 3.65, 2.74], [2.86, 4.05, 5.26], [5.47, 10.35, 7.53], [4.81, 0.54, 10.81]], "O": [[8.67, 6.56, 5.25], [2.11, 9.58, 8.39], [5.49, 4.34, 3.8], [10.18, 5.29, 0.47], [5.01, 2.91, 1.2], [2.96, 4.14, 7.99], [2.86, 3.52, 2.43], [8.64, 1.32, 4.37], [2.52, 0.88, 2.78], [5.82, 8.75, 10.12], [5.44, 4.57, 6.52], [8.74, 7.94, 0.43], [5.61, 2.83, 8.26], [6.2, 5.72, 1.45], [10.76, 0.11, 2.96], [3.65, 6.32, 3.19], [4.74, 7.37, 6.77], [2.28, 10.68, 0.35], [0.43, 5.66, 4.83], [0.52, 3.21, 7.12], [3.77, 8.4, 1.09], [10.78, 3.04, 4.43], [0.22, 0.53, 5.74], [7.39, 10.61, 1.2], [3.14, 9.78, 6.02], [9.07, 9.12, 6.26], [10.25, 5.65, 7.43], [5.78, 7.15, 4.35], [2.97, 1.41, 5.42], [10.61, 2.92, 9.96], [5.29, 5.65, 9.21], [8.21, 5.53, 9.8], [3.2, 5.34, 0.49], [7.29, 6.27, 7.59], [7.14, 3.46, 10.58], [0.19, 8.35, 3.08], [6.49, 1.52, 2.78], [10.38, 8.1, 8.6], [8.79, 1.0, 7.37], [9.4, 10.4, 9.89], [0.7, 8.71, 0.55], [2.39, 2.74, 10.73], [1.09, 6.01, 2.2], [8.4, 3.73, 5.5], [4.94, 10.1, 3.63], [2.73, 6.63, 5.57], [7.17, 0.83, 9.54], [5.55, 1.91, 5.51], [0.88, 8.44, 5.6], [8.62, 9.19, 3.67], [8.68, 3.38, 8.3], [0.52, 0.83, 8.6], [3.73, 7.77, 9.07], [1.89, 6.49, 7.91], [6.51, 8.54, 2.34], [0.51, 2.85, 2.03], [8.87, 1.73, 0.73], [2.65, 8.82, 3.37], [6.78, 10.24, 5.29], [7.67, 8.63, 8.38], [1.25, 4.81, 9.68]], "Zr": [[7.55, 10.28, 7.13], [0.37, 9.55, 9.54], [6.92, 2.93, 4.21], [10.31, 7.2, 1.42], [3.19, 5.71, 9.35], [1.29, 4.35, 0.95], [6.99, 10.4, 3.2]]}}, "density": {"method": "The volume that VASP's r²SCAN+rVV10 gave after the learned potential's quench.", "known_error": "It was 4% from the measured density (root mean square) in 45 oxide glasses and dense films.", "g_per_cm3": 8.76}, "thermal_conductivity": {"method": "Calculated by the harmonic theory of Allen and Feldman, in r²SCAN+rVV10 without spin, by our plane-wave PAW DFT code. That relaxed the cell's atoms again at its volume, to 0.003 eV/Å, and found its force constants by perturbation theory, at 500 eV and Γ. They were interpolated to 4×4×4 wavevectors, with the long-ranged forces of the Born charges. A mode's diffusivity sums its couplings to the others by the heat flux, and we gave that sum's delta function a Gaussian's standard deviation of 1.1 meV, which is four spacings of the lower half of the modes. The modes have Bose–Einstein statistics, and the structure is frozen at every temperature. Anharmonicity, the long free paths of sound waves, any electrons' heat and a film's interfaces are left out.", "known_error": "It usually reads low, and it failed its check on films. For about 55 bulk oxide glasses at room temperature, it gave a median 0.8 of the measured value, and 0.65 to 1.1 for eight in ten. About a quarter of those were measured as diffusivities, which we multiplied by our own heat capacities. For 19 oxide and nitride films the median was 0.8 too, but that range was 0.5 to 1.6, and it predicted the changes between one laboratory's films no better than assuming none. In–Zn and In–Ga–Zn oxides read 0.45 to 0.75, and no oxide of Hf or Zr could be checked. Other temperatures are nearly unchecked, and the cold values can be much lower still, as Si₃N₄'s was at 100 K.", "at_300_k_w_per_m_k": 0.861, "along_x_y_and_z_at_300_k_w_per_m_k": [0.876, 0.883, 0.826], "by_temperature_w_per_m_k": {"100 K": 0.426, "150 K": 0.586, "200 K": 0.708, "250 K": 0.797, "300 K": 0.861, "400 K": 0.942, "500 K": 0.987, "600 K": 1.01}}, "dielectric_response": {"method": "Perturbation theory in r²SCAN+rVV10 by our DFT code, on a shifted 2×2×2 mesh, with the ions' part from the harmonic modes at Γ. One soft mode can dominate that part in a cell.", "known_error": "These weren't themselves checked against measurements. In 356 oxide cells both constants were a median 2% above those of a method in VASP, whose static constant erred by about 25% against measured oxides. That one was 1.6 to 1.8 times too high for five of nine films with much La or Zr, and only 0.4 to 0.6 of the four highest measured constants, those of Nb₂O₅, SrTa₂O₆, LaLuO₃ and a bismuth borate.", "electronic_dielectric_constant": 4.72, "static_dielectric_constant": 21.9, "mean_born_charges_e": {"Hf": 4.95, "N": -3.09, "O": -2.56, "Zr": 5.15}}, "notes_on_the_results": {"remarks": ["2 of the 6 melts showed Bragg peaks at first, and ended amorphous only when cooled again, faster."]}, "run_times": ["r²SCAN+rVV10 relaxation, perturbation theory with a field and Allen–Feldman sums in our DFT code (102 atoms): 698 s on 16 vCPUs (AMD EPYC)."]}